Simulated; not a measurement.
{"formula": "RbGaBr4", "space_group": "Pnma", "property": "relaxed structure and formation energy", "method": {"name": "r²SCAN+rVV10", "program": "dft"}, "notes": ["The hull is built from a list of measured and predicted phases of these elements, in the same method. Most of those were relaxed by a learned potential and then loosely by DFT, which in a few left the potential's cell as it was.", "A label such as Br1 counts that element's sites, in the structure's order.", "The formation energy is relative to bcc Rb, α-Ga and solid Br₂.", "The gap of a halide in r²SCAN+rVV10 is typically 25 to 35% too narrow, by our tests."], "caution": "Some of these results are doubtful; see the notes after them.", "structure": {"cell": {"a": 11.349, "b": 7.413, "c": 9.95}, "sites": [["Rb", "4c", 0.1889, 0.25, 0.2968], ["Ga", "4c", 0.0676, 0.25, 0.8122], ["Br", "4c", 0.2415, 0.25, 0.9367], ["Br", "4c", 0.3988, 0.25, 0.5553], ["Br", "8d", 0.0696, 0.5015, 0.6705]], "relaxed_in": "r²SCAN+rVV10", "before_relaxation": {"source": "a calculated one from the Alexandria database", "space_group": "Pnma", "cell": {"a": 11.672, "b": 7.445, "c": 11.806}, "sites": [["Rb", "4c", 0.147, 0.25, 0.1697], ["Ga", "4c", 0.0871, 0.25, 0.7999], ["Br", "4c", 0.2634, 0.25, 0.8958], ["Br", "4c", 0.4326, 0.25, 0.5698], ["Br", "8d", 0.0745, 0.5056, 0.6804]]}}, "values": {"formation_energy_eV_per_atom": -1.361, "energy_above_hull_meV_per_atom": 11, "cohesive_energy_eV_per_atom": 2.99, "band_gap_eV": 3.91, "gap_is_direct": false, "least_direct_gap_eV": 3.93, "density_g_per_cm3": 3.77, "volume_Å3_per_atom": 34.88, "magnetic_order": "none", "dimensions_of_bonding": 3, "is_polar": false, "nearest_neighbours_Å": {"Ga–Br": 2.33, "Rb–Br": 3.48}, "neighbours": {"Rb": "8 Br at 3.48 to 4.04 Å [2 more Br at 4.37 Å]", "Ga": "4 Br (2 at 2.33 and 2 at 2.34 Å) [GaBr₄ tetrahedron, angles 106 to 113°]", "Br1": "1 Ga at 2.33 Å and 3 Rb (1 at 3.63 and 2 at 4.04 Å)", "Br2": "1 Ga at 2.33 Å and 1 Rb at 3.51 Å", "Br3": "1 Ga at 2.34 Å and 2 Rb at 3.48 and 3.53 Å"}, "lowest_mixture_of_other_formulas": [{"formula": "GaBr3", "space_group": "P2_1/c", "share_of_atoms": 0.667, "formation_energy_eV_per_atom": -0.912, "structure_is_from": "the Materials Project"}, {"formula": "RbBr", "space_group": "Pm-3m", "share_of_atoms": 0.333, "formation_energy_eV_per_atom": -1.985, "structure_is_from": "the Materials Project"}], "energy_above_that_mixture_meV_per_atom": -91}, "notes_on_the_results": {"notes": ["DFT reaches this structure both by itself and after a learned potential has taken the relaxation's first steps. No distortion of lower symmetry was looked for, except any that an order of spins or orbitals brings, so the crystal may be unstable against one.", "The crystal's relaxation moved far from the starting structure.", "The crystal lies 11 meV per atom above another structure of this formula, one built by analogy with a form of TlGaBr₄, in space group P2_1/c. That structure has a formation energy of −1.372 eV per atom and 34.5 Å³ per atom, and is listed with 48 atoms in its primitive cell. On its own mesh of k-points, that structure's gap is 4.0 eV in r²SCAN+rVV10.", "The RbBr in the mixture lies 3 meV per atom below its usual form, which is in space group Fm-3m (COD 9009737).", "No moments survive from a start with parallel spins.", "The band gap is indirect, from the zone-boundary point k = (0.5, 0, 0.5) to Γ. The least direct gap lies at Γ. Here k is in the reciprocal axes of the conventional cell."], "on_the_method": {"known_error": "On compounds with a large volume per atom in our tests, it missed measured formation enthalpies by 0.06 eV per atom and volumes by 1.7% on average. Its competing phases and elements may have used any of our builds. Put on one zero, their energies agreed within 0.13 meV per atom in nine of ten, but about one magnetic run in fifty ended in another state."}}, "run_times": {"relaxation_and_ground_state": ["The learned potential PET-MAD, first guess at the structure, which DFT may not use (24 atoms): 12 s on 4 vCPUs (Intel Xeon).", "r²SCAN+rVV10 single point, 3 runs (24 atoms): from 5 s (54 k-points) to 19 s (12 k-points, spin-polarised) on 16 vCPUs, summing to 42 s.", "r²SCAN+rVV10 relaxation, 3 runs (24 atoms): from 9 s (12 k-points, 7 steps) to 15 s (8 k-points, 9 steps) on 16 vCPUs, summing to 33 s.", "r²SCAN+rVV10 single point with band energies, 2 runs (24 atoms, 12 k-points): 6 s (bands at 18 k-points) and 11 s (bands at 48 k-points) on 16 vCPUs (AMD EPYC).", "Together these used 25 vCPU-minutes."]}}